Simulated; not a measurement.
{"material": "amorphous Fe₆₇B₂₅P₈", "nominal_atomic_percent": {"B": 25.0, "Fe": 67.0, "P": 8.0}, "how_its_cells_were_made": "The learned potential PET-OMat-S 1.0 cooled 4 melts of about 100 atoms (starting temperature 2200 to 2700 K) at 62 to 75 K/ps, with its pressure corrected to DFT's, to 45% of their starting temperature, and then to 300 K in a few ps. VASP, in r²SCAN at one k-point, with collinear spin from a ferromagnetic start, then relaxed each glass's atoms and volume at 0 K. So fast a quench leaves more disorder than a real glass has, and the composition may really crystallise or unmix.", "cell": "Number 2 of 4. One cell's values scatter about the glass's.", "atoms_in_the_cell": {"B": 26, "Fe": 69, "P": 8}, "structure": {"method": "A learned potential's quench, relaxed in r²SCAN by VASP.", "cubic_cell_side_angstrom": 10.126, "positions_angstrom": {"B": [[9.25, 2.93, 8.56], [9.73, 6.76, 8.02], [7.68, 9.77, 3.86], [3.59, 7.09, 8.94], [4.89, 10.08, 7.56], [0.93, 7.27, 6.96], [4.4, 9.77, 9.24], [10.1, 0.47, 3.32], [3.76, 2.52, 1.9], [2.32, 9.14, 1.35], [0.31, 5.53, 4.2], [1.93, 4.54, 9.55], [7.26, 6.14, 5.62], [2.95, 1.99, 0.44], [10.08, 9.57, 4.75], [1.17, 1.85, 0.58], [0.12, 6.9, 3.05], [8.73, 3.83, 7.14], [6.25, 9.37, 4.61], [2.92, 7.74, 2.11], [8.39, 10.03, 8.56], [2.37, 8.1, 9.96], [2.87, 0.03, 4.41], [3.76, 2.94, 7.35], [6.8, 7.41, 6.74], [1.02, 5.45, 0.58]], "Fe": [[4.23, 9.39, 2.88], [8.51, 9.04, 0.44], [9.54, 9.81, 6.77], [9.81, 3.7, 5.09], [0.13, 2.42, 2.64], [9.21, 8.72, 3.02], [4.63, 0.88, 0.98], [7.41, 5.2, 1.72], [3.24, 4.9, 7.97], [6.83, 7.19, 0.08], [1.97, 3.31, 6.34], [4.23, 3.78, 5.52], [0.32, 4.67, 7.99], [6.42, 10.04, 9.22], [0.31, 8.67, 8.93], [5.95, 3.03, 1.85], [4.23, 1.55, 8.69], [2.04, 3.71, 1.38], [7.2, 3.95, 5.86], [8.1, 8.26, 5.24], [7.96, 3.36, 3.58], [8.42, 6.15, 3.91], [5.6, 7.48, 5.0], [7.57, 5.74, 7.84], [1.74, 9.19, 5.95], [0.31, 0.03, 1.24], [1.47, 9.01, 3.25], [9.31, 5.84, 6.16], [6.13, 5.23, 3.95], [2.37, 0.18, 9.88], [8.58, 1.25, 4.99], [4.63, 6.78, 2.67], [5.42, 5.69, 6.57], [8.27, 0.9, 2.31], [6.74, 8.08, 2.77], [8.08, 8.04, 8.24], [7.78, 1.8, 7.55], [4.46, 9.49, 5.63], [1.72, 5.57, 5.74], [5.23, 5.81, 9.07], [5.37, 8.0, 8.09], [6.86, 9.64, 6.75], [2.03, 6.03, 2.94], [0.77, 7.5, 1.14], [3.87, 1.83, 3.92], [3.03, 8.94, 8.04], [5.51, 1.71, 6.37], [0.03, 3.53, 0.08], [10.12, 2.14, 6.87], [0.44, 7.52, 4.96], [4.48, 8.32, 0.51], [7.71, 4.06, 9.51], [6.08, 0.86, 3.31], [5.62, 3.68, 7.86], [4.02, 4.3, 2.81], [2.0, 2.62, 8.74], [4.13, 3.68, 10.12], [9.25, 6.15, 9.9], [8.09, 1.48, 10.1], [2.25, 1.04, 2.35], [3.1, 7.86, 4.4], [3.33, 7.02, 6.73], [10.07, 1.07, 9.13], [1.19, 1.37, 4.74], [9.93, 4.91, 2.24], [1.59, 6.57, 8.78], [3.13, 6.03, 0.61], [1.84, 3.72, 3.89], [3.11, 1.18, 6.36]], "P": [[3.86, 5.78, 4.67], [6.06, 2.29, 9.58], [5.9, 2.85, 4.32], [6.44, 9.75, 1.33], [1.49, 0.47, 7.72], [8.61, 7.04, 1.73], [5.34, 5.3, 1.15], [8.42, 3.2, 1.45]]}}, "density": {"method": "The volume that VASP's r²SCAN gave after the learned potential's quench.", "known_error": "Against 31 measured amorphous metals it was 3% high on average, and its root-mean-square error in a change was 9%.", "g_per_cm3": 7.01}}